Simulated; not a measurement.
{"formula": "Ca2Ru3O8", "space_group": "C2/m", "property": "surface energy and band edges", "of": {"face": "(1 0 0)", "termination": "Ca, with 2 O at 1.19 Å beneath it as cut"}, "method": {"name": "r²SCAN on a slab", "program": "dft", "known_error": "Magnets with a gap are untested, and on ten faces of other crystals ionisation energies were on average 0.8 eV too low in r²SCAN and 0.4 eV off in HSE06, and up to 1.7 and 1.1 too low."}, "notes": ["The slab was started in the crystal's magnetic order, and no other was tried at the face.", "The moments are sizes, for each element's outermost atoms, however deep those lie. Each is within a sphere whose radius is about 0.4 of its atom's shortest bond, so a change in that bond at the face changes the value by that alone.", "The cut breaks 18.8 Ca–O (2.37 to 2.43 Å) bonds per nm², for the two new faces together.", "The slab's atoms weren't shaken in DFT, so any distortion that orders the orbitals at the face may have been missed. In our tests with a U on six faces whose ions have a choice of orbitals, shaking lowered two surface energies, by 12 and 23%.", "The slab is bare and stoichiometric. A learned potential (PET-OMat) chose its cut and starting positions, from which r²SCAN relaxed it, with its middle held. A reconstruction may have been missed.", "The remaining notes are on the crystal's structure and ground state.", "r²SCAN can choose the wrong magnetic order, or give one to a crystal that really has none."], "caution": "Some of these results are doubtful; see the notes after them.", "structure": {"cell": {"a": 11.111, "b": 6.291, "c": 5.067, "beta": 110.21}, "sites": [["Ca", "4i", 0.2776, 0, 0.8402], ["Ru", "2a", 0, 0, 0], ["Ru", "4h", 0, 0.258, 0.5], ["O", "4i", 0.0982, 0, 0.4168], ["O", "4i", 0.4013, 0, 0.5588], ["O", "8j", 0.1086, 0.2183, 0.9]], "relaxed_in": "r²SCAN", "starting_structure": "a calculated one from the Alexandria database", "slab": {"atoms": 78, "thickness_A": 15.6, "surface_cell": {"a": 5.07, "b": 12.58, "gamma": 90.0}}}, "values": {"surface_energy_J_per_m2": 1.09, "ionisation_energy_eV": 2.89, "electron_affinity_eV": 2.51, "gap_at_face_eV": 0.37, "tensile_surface_stress_averaged_over_directions_N_per_m": 0.9, "outer_atoms_move_out_from_slab_middle_A": {"Ca": -0.57}, "moment_within_spheres_of_topmost_atoms_μB": {"Ru": {"least": 0.5, "greatest": 1.06}}, "their_moment_within_spheres_in_the_crystal_μB": {"Ru": 1.13}}, "ground_state": {"method": "r²SCAN", "program": "dft", "energy_above_hull_meV_per_atom": 35, "magnetic_order": "antiferromagnetic"}, "notes_on_the_results": {"notes": ["A calculation of the band edges in HSE06 failed.", "The surface stress isn't converged with thickness: a thinner slab gives -0.7 N/m.", "The remaining notes are on the crystal's structure and ground state.", "Without a U, the gap in r²SCAN of a compound with moments on an open d shell can be several times too narrow.", "The ground state leaves out spin–orbit coupling, which is strong on Ru, and can change or remove the moments, and with them the order and any gap."]}, "run_times": {"this_property": ["The learned potential PET-OMat, first guess at the structure, which DFT may not use (26 atoms): 11 s on 4 vCPUs (AMD EPYC).", "The learned potential PET-OMat, screening and relaxations of candidate slabs, 6 runs: from 10 s (at most 96 atoms) to 11 min (at most 200 atoms, 9 faces) on 16 vCPUs (AMD EPYC), summing to 22 min.", "r²SCAN relaxation in a fixed cell, 7 runs (spin-polarised, cell with vacuum): from 2.0 min (52 atoms, 10 k-points, 9 steps) to 41 min (156 atoms, 8 k-points, 13 steps) on 16 vCPUs, summing to 66 min.", "r²SCAN single point, 12 runs (spin-polarised): from 36 s (26 atoms, 12 k-points, cell with vacuum) to 5.3 min (156 atoms, 10 k-points, cell with vacuum) on 16 vCPUs, summing to 26 min.", "r²SCAN single point with band energies, 5 runs (spin-polarised): from 16 s (26 atoms, 24 k-points, bands at 1 k-point) to 21 min (156 atoms, 10 k-points, bands at 17 k-points, cell with vacuum) on 16 vCPUs (Intel Xeon), summing to 34 min.", "HSE06 single point with band energies (26 atoms, 24 k-points, bands at 5 k-points, spin-polarised): 2.5 min on 16 vCPUs (Intel Xeon).", "HSE06 single point, unfinished (52 atoms, 8 k-points, spin-polarised, cell with vacuum): 10 h on 16 vCPUs (Intel Xeon).", "HSE06 single point, 2 runs (spin-polarised, cell with vacuum): 74 s (26 atoms, 12 k-points) and 24 min (104 atoms, 3 k-points) on 16 vCPUs.", "Together these used 207 vCPU-hours.", "These runs were for 3 cuts of its faces together."]}}